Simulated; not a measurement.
{"step": "SiH2OC(CF3)(CHC(CF3)(O))* → SiHOC(CF3)(CHC(CF3)(O))* + H*", "face": "Ru(0001)", "about": "Part of a network of reactions for the thermal atomic layer deposition of Ru on itself. The slab was cut from the crystal at rev-vdW-DF2's lattice (a = 2.711, c = 4.276 Å), and is 6.4 Å thick, with its lowest 50% of atoms held. In rev-vdW-DF2's tests of this slab with Cl, CO and an adatom, a finer k-mesh than the energies' moved an energy of adsorption by up to 0.01 eV (0.5%), a wider cell (where the site was the same) by 0.01 eV (0.6%), and more held layers by 0.07 eV (3.3%), where the percentages are of those energies' mean size.", "method": "Plane-wave PAW DFT in our DFT code. rev-vdW-DF2 made the structures and vibrations, from starts that learned potentials proposed, and r²SCAN+rVV10, optB88-vdW and RPBE are single points on those structures. optB88-vdW is close kin to rev-vdW-DF2, so their agreement shows little, and RPBE has no dispersion, so it binds large fragments too weakly. A star marks what is adsorbed. Each fragment is alone in its cell on a clean face, where a film that grows is crowded and rough. Energies are electronic, with no zero-point energy unless they say so. The slab is Ru100, with its lowest 50 atoms held, in a cell of 1.59 nm² by 25 Å, with a dipole correction. Its k-mesh is 2×2 shifted for structures and 3×3 shifted for energies, which are extrapolated from a Gaussian smearing of 0.2 eV. Each energy had a search for lower electronic states. rev-vdW-DF2's also tested for a magnet, and the other methods have spin only where it found one. Wavenumbers are with the slab held still, so by the reduced mass the stretch of a bond to one of its atoms is too low, by up to about half where that atom is much the lighter. Reactants and products are each at their lowest found, and apart, from runs that aren't among those timed here. Atoms count as bonded within 1.22 times the sum of their covalent radii plus 0.1 Å, and hollows of different stacking aren't told apart.", "search": "The learned potential PET-MAD began 18 scans and 40 guesses with the bonds half made, and refined the lowest, which it also tried at 24 other places. Another learned potential climbed from 32 copies of the lowest tops. DFT tried 3 of the lowest paths, and a lower one may exist. Moves between sites and conformers are taken to be faster than the step. One calculator jumped between all these structures, which is the likely cause of any warning on its trajectory's energy.", "known_errors": ["Against 15 barriers of small molecules on Ru, Rh, Ir and NiAl, derived from measurements (three are those of functionals that match molecular beams, one of them RPBE), the mean absolute error was 0.41 eV (46% of the mean size) in rev-vdW-DF2, 0.50 (55%) in r²SCAN+rVV10, 0.35 (39%) in optB88-vdW and 0.16 (18%) in RPBE. On average rev-vdW-DF2 put the 7 from the gas 0.56 eV (77%) too low, the 5 splittings on the surface 0.29 eV (31%) too low and the 3 recombinations 0.28 eV (22%) too high. In rev-vdW-DF2, 29 differences between them of over 0.2 eV (0.87 on average) were 58% off, and 86% had the right sign. So rev-vdW-DF2 missed our pass mark (0.2 eV and 25%, with differences under 50% off and 85% right in sign). RPBE met it. Trends between faces are barely tested. No measured case had a halogen, a precursor or a large ligand, or was on Mo or a silicide.", "A random 162 steps were searched again on PET-MAD alone, about three times as hard and from another seed. In rev-vdW-DF2 its top was over 0.1 eV lower (about 14% of a typical barrier) in 24, and that much higher in 11. Only 10 of the lower ones were converged saddles that lead to the products, and those were at most 0.5 eV lower.", "As a test of the program alone, VASP made r²SCAN+rVV10 single points on the same structures for 1099 steps of smaller fragments without spin. Its barriers differed from our DFT code's by a mean 0.004 eV (0.6% of their mean size), and by at most 0.03."], "outcome": "The top is a saddle that was converged on DFT's forces, with a negative curvature along its mode. DFT relaxations from its two sides gave the structures before and after it. Those could stop at 0.05 eV/Å, so either may be a shelf and no true minimum.", "top_above_the_reactants_eV": {"rev-vdW-DF2": 0.05, "r²SCAN+rVV10": 0.07, "optB88-vdW": 0.06, "RPBE": 0.06, "range": "0.02 eV, of values near zero (0.02 eV without RPBE)"}, "reaction_energy_eV": {"rev-vdW-DF2": -0.08, "r²SCAN+rVV10": -0.07, "optB88-vdW": -0.09, "RPBE": -0.04, "range": "0.05 eV, of values near zero (0.02 eV without RPBE)", "signs": "agree"}, "rates": {"about": "By transition-state theory, at kT/h over the highest in free energy of the top and the two sides, with no tunnelling, diffusion or count of equivalent paths. Where two fragments meet, a constant is per site, and is to be multiplied by both coverages. The adsorbate's atoms vibrate harmonically on a rigid slab, with imaginary modes and those under 50 cm⁻¹ raised to that, which understates the entropy of what is loosely bound.", "°C": [200, 300, 400], "forward": "In every method its free energy only falls, so it's at the theory's ceiling of kT/h, about 1e13 per s.", "backward": {"rev-vdW-DF2_zero_point_change_to_the_top_eV": -0.06, "rev-vdW-DF2_prefactor_over_the_top_at_300_°C_per_s": "1.2e+13", "log10_rate_constant_per_s": {"rev-vdW-DF2": [12.1, 12.3, 12.5], "r²SCAN+rVV10": [12.2, 12.4, 12.5], "optB88-vdW": [12.0, 12.2, 12.4], "RPBE": [12.5, 12.7, 12.8], "range": [0.5, 0.5, 0.4], "range_without_RPBE": [0.2, 0.2, 0.1]}}}, "in_rev-vdW-DF2": {"apart": {"SiH2OC(CF3)(CHC(CF3)(O))*": "O to 1 Ru; C to 1 Ru (×2); C to 2 Ru; H to 1 Ru (×2); Si to 2 Ru", "H*": "H to 3 Ru", "SiHOC(CF3)(CHC(CF3)(O))*": "O to 2 Ru; C to 1 Ru (×2); C to 2 Ru; Si to 3 Ru"}, "along_the_path": {"before": {"eV_against_the_top_on_the_structures_mesh": -0.05, "parting_Si7–H8_Å": 1.8, "bonded": "O to 1 Ru; C to 1 Ru (×2); C to 2 Ru; H to 1 Ru (×2); Si to 2 Ru"}, "top": {"eV_against_the_top_on_the_structures_mesh": 0.0, "parting_Si7–H8_Å": 2.3, "bonded": "O to 1 Ru; C to 1 Ru (×2); C to 2 Ru; H to 1 Ru (×2); Si to 3 Ru"}, "after": {"eV_against_the_top_on_the_structures_mesh": -0.06, "parting_Si7–H8_Å": 2.84, "bonded": "O to 1 Ru; C to 1 Ru (×2); C to 2 Ru; H to 1 Ru; Si to 3 Ru; H to 2 Ru"}}, "at_the_top": {"bonds_to_the_slab_Å": {"O1–Ru(s)": [2.03], "C2–Ru(s)": [2.17], "C3–Ru(s)": [2.31, 2.38], "H4–Ru(s)": [1.97], "C5–Ru(s)": [2.16], "Si7–Ru(s)": [2.38, 2.39, 3.04], "H8–Ru(s)": [1.66]}, "own_bonds_Å": {"O1–C2": 1.36, "C2–C3": 1.48, "C3–H4": 1.15, "C3–C5": 1.49, "C5–O6": 1.4, "O6–Si7": 1.69, "Si7–H9": 1.49, "C5–C10": 1.53, "C10–F11": 1.35, "C10–F12": 1.35, "C10–F13": 1.39, "C2–C14": 1.53, "C14–F15": 1.35, "C14–F16": 1.35, "C14–F17": 1.36}, "bader_charge_e": -0.74, "bader_charges_e": {"O1": -0.98, "C2": 0.52, "C3": -0.2, "C5": 0.44, "O6": -1.28, "Si7": 1.83, "C10": 1.71, "F11": -0.64, "F12": -0.61, "F13": -0.64, "C14": 1.76, "F15": -0.65, "F16": -0.61, "F17": -0.63}, "work_function_eV": {"clean": 5.29, "with_it": 5.57}, "d_band_centre_of_the_bonded_atoms_when_clean_eV": -1.46, "largest_move_of_a_slab_atom_Å": 0.1, "wavenumbers_cm-1": "390i 36 51 56 66 81 85 107 145 160 193 205 218 227 250 288 307 320 327 365 399 418 465 498 506 530 543 557 585 632 667 677 721 760 801 815 942 1008 1030 1055 1080 1095 1100 1108 1160 1163 1215 1261 1776 2133 2422", "structure_Å": "O1 0.00 0.00 2.00; C2 0.56 1.23 2.08; C3 -0.36 2.37 1.84; H4 -1.42 1.94 1.92; C5 -0.37 3.82 2.19; O6 0.73 4.36 2.86; Si7 1.77 5.36 1.98; H8 0.52 7.24 1.55; H9 2.58 5.92 3.11; C10 -1.58 4.27 3.01; F11 -1.64 5.61 3.11; F12 -1.54 3.77 4.27; F13 -2.79 3.85 2.49; C14 1.65 1.25 3.16; F15 2.53 2.27 3.06; F16 1.10 1.30 4.39; F17 2.38 0.10 3.08; Ru(s) -0.35 -0.48 0.06; Ru(s) 1.01 1.85 0.05; Ru(s) -1.77 1.86 -0.02; Ru(s) -0.38 4.20 0.06; Ru(s) 1.00 6.59 0.10; Ru(s) 2.41 4.20 0.00; Ru(s) 3.74 6.57 0.00"}}, "notes": ["Whatever has over nine atoms other than H is in a wider cell than the rest. Each energy is taken against its own cell's clean slab."], "run_times": ["a search for a fragment's poses with the learned potential PET-MAD (117 atoms): 956 s on 16 vCPUs (AMD EPYC).", "a search for a step's saddles with the learned potential PET-MAD (117 atoms): 792 s on 16 vCPUs (AMD EPYC).", "rev-vdW-DF2 search for a saddle and its ends in our DFT code, with the learned potential PET-MAD choosing the steps, 3 runs (117 atoms): 353 to 1,191 s each on 16 vCPUs (AMD EPYC).", "rev-vdW-DF2 relaxation of a slab in our DFT code (100 atoms): 82 s on 16 vCPUs (AMD EPYC).", "rev-vdW-DF2 single point on a slab in our DFT code, with a search for lower electronic states, 2 runs (100 atoms): 47 to 779 s each on 16 vCPUs (AMD EPYC).", "r²SCAN+rVV10 single point on a slab in our DFT code, with a search for lower electronic states, 2 runs (100 to 117 atoms): 266 to 1,447 s each on 16 vCPUs (AMD EPYC, Intel Xeon).", "optB88-vdW single point on a slab in our DFT code, with a search for lower electronic states, 2 runs (100 to 117 atoms): 78 to 112 s each on 16 vCPUs (AMD EPYC).", "RPBE single point on a slab in our DFT code, with a search for lower electronic states, 2 runs (100 to 117 atoms): 54 to 122 s each on 16 vCPUs (AMD EPYC).", "searches for saddles and their ends with a learned potential, and not DFT (117 atoms): 22 s on one shared H100.", "a run of our DFT code that needed more memory (117 atoms): 1,444 s on 16 vCPUs (Intel Xeon).", "rev-vdW-DF2 single point on a slab in our DFT code, with a search for lower electronic states (117 atoms): 1,536 s on 32 vCPUs (Intel Xeon).", "rev-vdW-DF2 force constants of an adsorbate by finite differences in our DFT code, 3 runs (117 atoms): 1,308 to 1,491 s each on 16 vCPUs (AMD EPYC)."]}